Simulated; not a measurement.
{"formula": "BaLa2PdO5", "space_group": "P4/mbm", "property": "point defect", "of": {"defect": "interstitial H"}, "method": {"name": "r²SCAN supercell at one k-point, searched from several starting structures in PBEsol, corrected for its size, and set against HSE06's band edges", "program": "VASP 6.6.1, with our DFT code for the band edges and the permittivity, and pydefect 0.10.1 for the correction", "known_error": "This sort of defect wasn't checked systematically, but donors' levels deeper than 0.1 eV were 0.4 eV from measured ones on average, and anion vacancies' 0.6 eV; formation energies were 0.5 eV off for Schottky and Frenkel pairs, nearly all in halides, and a like calculation of neutral oxygen vacancies was 0.8 eV off."}, "notes": ["Charges from +1 to −3 were calculated, in a supercell of 72 atoms whose images lie 11.4 Å apart. There, at one mean-value k-point, away from Γ, VASP relaxed 18 defect structures with PBEsol, and then, with r²SCAN, the best at each charge that the defect held. A relaxation stops, often at its first step in the second functional, once it is predicted to gain under 4 meV more in the first or 8 meV in the second, and that gain is counted. One that runs out of steps may have up to 50 meV left. The size correction (after Kumagai and Oba) uses a static permittivity of 26 to 31 by axis.", "Only its likeliest places were calculated, so a lower one may have been missed. Only the nearest neighbours are listed, so longer bonds may be left out.", "The remaining notes are on the crystal's structure and ground state.", "In our tests on compounds of Rh, Ir, Pd, Pt or Au with oxygen or a halogen, the gap in r²SCAN was typically 30 to 50% narrower than HSE06's, which may itself be too wide."], "caution": "Some of these results are doubtful; see the notes after them.", "values": {"stable_charges": null, "transition_levels": null, "formation_energy_with_fermi_level_at_valence_band_top_eV": null, "formation_energy_with_fermi_level_in_mid_gap_eV": null}, "structure": {"cell": {"a": 6.886, "c": 5.939}, "sites": [["Ba", "2a", 0, 0, 0], ["La", "4h", 0.1747, 0.6747, 0.5], ["Pd", "2d", 0, 0.5, 0], ["O", "2b", 0, 0, 0.5], ["O", "8k", 0.3581, 0.8581, 0.2448]], "relaxed_in": "r²SCAN", "starting_structure": "a calculated one from the Open Quantum Materials Database"}, "ground_state": {"method": "r²SCAN", "program": "our DFT code", "energy_above_hull_meV_per_atom": 0, "magnetic_order": "none"}, "notes_on_the_results": {"notes": ["The band edges are HSE06's, by our DFT code, 4.3 eV apart. Aligned by the mean electrostatic potential, HSE06's valence-band top lies 0.90 eV below r²SCAN's, and its conduction-band bottom 0.59 eV above r²SCAN's, whose gap is 2.78 eV with the supercell's settings. Unless it is said below, a deep level stays put while those edges move, so its depth changes by that edge's shift.", "The defect's levels aren't settled, since at a charge of 0, −2 and −3 a run didn't finish or didn't settle.", "The study goes on without counting those runs of the defect, so none of the numbers below is settled. That leaves no calculated state at a charge of −2 and −3, though one there may be stable. It may lie far lower, so any formation energy below may be far too high, and any charge beyond those that were calculated is a guess. As the Fermi level rises through the gap, the defect's charge goes from +1 to 0, then −1. (+1/0) lies 3.05 eV above the valence-band top and 1.23 eV below the conduction-band bottom: its electron traps itself on a single Pd (one with 4 O neighbours). That comes from the closed shell's own orbital, counted from the band edge, which avoids the self-interaction that spreads such a carrier. This level moves with that edge, so HSE06's shift is no part of its depth. (0/−1) isn't settled: it comes out 3.13 eV above the valence-band top and 1.14 eV below the conduction-band bottom, but would move towards the trapped electron's level by as much as that one is too deep. The crossing (+1/−1) doesn't depend on that, and lies 3.09 eV above the valence-band top. A missing state could only deepen the donor level.", "At a charge of +1, it has 1 O at 0.98 Å. At a charge of −1, it has 1 Pd at 1.97 Å, 1 O at 2.35 Å, 1 La at 2.36 Å and 2 Ba at 2.54 Å. At a charge of 0 the defect has the trapped electron. 55% of its orbital is on one Pd, with 34% in all on four O nearby. The Pd's 4 bonds to O, of 2.02 Å, lengthen by between 0.11 and 0.14 Å.", "Formation energy, not settled: 1.15 eV with the Fermi level in mid-gap (−0.99 eV at the valence-band top and 0.92 eV at the conduction-band bottom), under the conditions of growth that favour the defect most, with a chemical potential, counted from the element at 0 K, of −1.02 eV for H, in equilibrium with elemental Pd, solid La₂O₃ from the Materials Project and solid Ba(OH)₂ from the Materials Project. Steam and other gaseous compounds are counted only as solids at 0 K, so in a crystal that hydrogen reduces easily the true energy is higher. Where the energy is below zero, the defect would form until it had moved the Fermi level. From H₂ gas at 1000 K and 1 bar, whatever else that would form, H⁺ costs −1.30 eV with the Fermi level at the valence-band top.", "At a charge of 0 the defect can capture a hole from the valence-band top, which frees 3.05 eV. Its luminescence isn't settled, since its levels aren't, so these numbers are only for information. The atoms then move, by 2.1 amu^½ Å in mass-weighted distance, and give 0.97 eV to phonons, so the emission peaks at 2.07 eV. Of that relaxation, 0.26 eV is the correction for the cell's size, mostly for the ions' polarisation beyond it. The motion and its forces are only those within the cell. By the forces that set off that motion, the phonons' mean energy is 65 meV, and so the Huang–Rhys factor is 15. That makes the band 0.59 eV wide at half its height in the cold, and 0.64 eV at 300 K. The two states' parabolas cross 1.1 eV up, which is the classical barrier to capture without light. Any error in HSE06's gap passes into these energies.", "At a charge of 0, −2 and −3 at least one starting structure didn't settle, or rearranged the whole cell, and is left out."]}, "run_times": {"this_property": ["Our DFT code, r²SCAN single point (18 atoms, 36 k-points): 6 s on 4 vCPUs (AMD EPYC).", "Our DFT code, HSE06 single point with band energies (18 atoms, 36 k-points, bands at 4 k-points): 97 s on 16 vCPUs (AMD EPYC).", "Our DFT code, r²SCAN single point with band energies (18 atoms, 5×5×5 k-mesh, bands at 4 k-points): 9 s on 4 vCPUs (AMD EPYC).", "Our DFT code, r²SCAN DFPT Γ-point phonons, permittivity and Born charges with their ground state (18 atoms, 48 k-points, further k-points of its own for the field's response): 34 s on 16 vCPUs (AMD EPYC).", "pydefect, finite-size charge corrections, 20 runs: 2 to 8 s each on 4 vCPUs, summing to 66 s.", "Its runs, timed or not, include those on the perfect crystal, and any on an element, but not those behind its hull of competing phases."]}}